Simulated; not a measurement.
{"formula": "Sm2O3", "space_group": "P-3m1", "property": "lattice thermal conductivity", "of": {"temperature_K": 300}, "method": {"name": "the phonons' Boltzmann equation with three-phonon, four-phonon and isotope scattering, and wave-like tunnelling between branches, on forces from r²SCAN", "program": "Our DFT code, phono3py 4.13 and FourPhonon 1.3, with our own scripts for the force constants", "known_error": "In our test of r²SCAN near 300 K on 44 crystals that are bonded in three dimensions, it lay typically 13% above single crystals' measured values and 50% above polycrystals', and one in ten was off by a factor of 2."}, "notes": ["The conductivity is a mean over directions, for the perfect lattice as it is at 0 K, whether or not that survives to this temperature.", "The force constants were fitted to the forces in 114 randomly displaced supercells, with Born charges found by perturbation theory in our DFT code with r²SCAN.", "The strongest bonds set the cubic forces' share, which says little of a loosely held atom.", "The carriers' medians are weighted by the heat that each mode carries, and that of the free path needn't be the product of the other two. These medians follow whichever modes still carry the heat, so more scattering can raise them.", "Branches are counted from the lowest at each wavevector.", "The phonons' mesh has 2,475 wavevectors, and a listed mode's share of the heat is that of all its equivalent wavevectors together. The modes nearest Γ also stand for the longer waves that the mesh misses, so their shares, and those of the lowest frequencies, depend on the mesh.", "Tunnelling between branches is in the conductivity, and is left out of the shares of the heat and of the medians.", "The 4f levels of Sm, which scatter phonons and hold heat in a real crystal, are left out.", "Wavevectors q are in the reciprocal axes of the conventional cell.", "Our tests of these vibrations against measurement had no crystal with a partly filled 4f shell in the core.", "The remaining notes are on the crystal's structure and ground state.", "A real form can lie above another if it is made at high pressure or temperature. DFT can also misrank two forms, as r²SCAN puts rutile above anatase, and hcp Co above bcc.", "Sm is calculated as trivalent, with its 4f electrons held in the core, so their moment and levels are left out. Its PAW file is pslibrary's, regenerated with an added f projector that was set by agreement with VASP.", "Sm's empty 4f level may really lie below the conduction band, and narrow the gap.", "The gap in r²SCAN is usually too narrow, unless a real 4f level lies inside it."], "caution": "The crystal's structure or ground state is in some doubt; see the notes after the results.", "values": {"conductivity_W_per_m_K": 5.7, "conductivity_by_axis_W_per_m_K": {"a": 5.7, "b": 5.7, "c": 5.5}, "isotopically_pure_conductivity_W_per_m_K": 5.7, "conductivity_in_100_nm_grains_W_per_m_K": 4.2, "conductivity_by_axis_within_one_100_nm_grain_W_per_m_K": {"a": 4.3, "b": 4.3, "c": 3.9}, "frequency_below_which_heat_is_carried_in_100_nm_grains_cm-1": {"50%": 91, "90%": 357}, "percent_of_heat_by_the_lowest_three_branches_in_100_nm_grains": 60, "lattice_thermal_diffusivity_mm2_per_s": 2.4, "isochoric_heat_capacity_MJ_per_m3_K": 2.34, "heat_carriers": {"median_free_path_nm": 16, "median_speed_km_per_s": 3.1, "median_lifetime_ps": 5.5, "percent_of_heat_capacity_that_carries_half_the_heat": 1.8}, "frequency_below_which_heat_is_carried_cm-1": {"50%": 68, "90%": 290}, "percent_of_heat_by_frequency_cm-1": {"0 to 50": 36, "50 to 100": 30, "100 to 150": 14, "150 to 200": 5, "200 to 250": 3, "250 to 300": 3, "300 to 350": 2, "350 to 400": 4, "over 400": 4}, "percent_of_heat_by_branch": {"1": 19, "2": 29, "3": 22, "4": 5, "5": 7, "6": 4, "7 to 15": 14}, "modes_that_carry_the_most_heat": [{"branch": 2, "at": "q = (0, 1/15, 1/11)", "equivalent_wavevectors": 6, "frequency_cm-1": 30, "speed_km_per_s": 3.5, "lifetime_ps": 99, "percent_of_heat": 4.8}, {"branch": 3, "at": "q = (1/15, 0, 0)", "equivalent_wavevectors": 6, "frequency_cm-1": 38, "speed_km_per_s": 5.8, "lifetime_ps": 27, "percent_of_heat": 4.7}, {"branch": 1, "at": "q = (0, 1/15, 1/11)", "equivalent_wavevectors": 6, "frequency_cm-1": 25, "speed_km_per_s": 3.6, "lifetime_ps": 84, "percent_of_heat": 4.3}, {"branch": 3, "at": "q = (1/15, 0, 1/11)", "equivalent_wavevectors": 6, "frequency_cm-1": 51, "speed_km_per_s": 5.9, "lifetime_ps": 17, "percent_of_heat": 2.3}, {"branch": 1, "at": "q = (1/15, 0, 0)", "equivalent_wavevectors": 6, "frequency_cm-1": 17, "speed_km_per_s": 3.3, "lifetime_ps": 41, "percent_of_heat": 2.2}, {"branch": 2, "at": "q = (1/15, 1/15, 1/11)", "equivalent_wavevectors": 12, "frequency_cm-1": 39, "speed_km_per_s": 3.8, "lifetime_ps": 20, "percent_of_heat": 1.9}, {"branch": 3, "at": "q = (0, 0, 1/11)", "equivalent_wavevectors": 2, "frequency_cm-1": 23, "speed_km_per_s": 4.5, "lifetime_ps": 75, "percent_of_heat": 1.9}, {"branch": 2, "at": "q = (1/15, 0, 0)", "equivalent_wavevectors": 6, "frequency_cm-1": 20, "speed_km_per_s": 3.4, "lifetime_ps": 26, "percent_of_heat": 1.5}], "heat_capacity_weighted_anharmonic_linewidth_percent_of_frequency": 2.9, "cubic_forces_at_classical_thermal_displacements_percent_of_harmonic": 15, "four_phonon_percent_of_heat_carrying_phonons_scattering": 13, "tunnelling_percent_of_conductivity": 5}, "measured": ["Measured on Sm2O3 (cubic, Mn2O3 type, Ia-3): thermal conductivity 2.07 W/(m K).", "Measured on Sm2O3 (phase not stated): thermal conductivity 2.07 W/(m K).", "Measured on Sm2O3 (cubic, Ia-3): thermal conductivity 2.08 W/(m K)."], "structure": {"cell": {"a": 3.777, "c": 5.941}, "sites": [["Sm", "2d", "1/3", "2/3", 0.2483], ["O", "1a", 0, 0, 0], ["O", "2d", "1/3", "2/3", 0.6456]], "relaxed_in": "r²SCAN", "starting_structure": "a calculated one from the Materials Project"}, "ground_state": {"method": "r²SCAN", "program": "our DFT code", "energy_above_hull_meV_per_atom": 18, "magnetic_order_without_4f_moments": "none"}, "notes_on_the_results": {"notes": ["The conductivity would be 15% higher without four-phonon scattering, and unchanged in the relaxation-time approximation.", "Our own correction for the longest sound waves, which phono3py's mesh samples poorly, gives 10% of the conductivity.", "The grains' walls are taken to scatter every phonon. The conductivity in grains includes 0.28 W/(m K) of tunnelling, which was calculated again with the walls' scattering added to the modes' widths. The values by axis within one grain include tunnelling.", "Tunnelling isn't calculated again for the mean values without four-phonon scattering and with one isotope of each element, but is held at 0.29 W/(m K).", "By the fitted force constants, the lowest optical mode at Γ is 107 cm⁻¹, moving the atoms mostly perpendicular to c, with 97% of its kinetic energy on Sm; and the lowest mode of the waves that double the cell, at A, is 63 cm⁻¹, moving the atoms mostly perpendicular to c, with 93% of its kinetic energy on Sm. A mode can be low because its atoms are heavy, so these shares needn't show which atom is held most loosely.", "A separate calculation of its harmonic spectrum, by frozen waves, found no imaginary mode at its own wavevectors.", "The remaining notes are on the crystal's structure and ground state.", "The crystal lies 18 meV per atom above another structure of this formula, a measured one (COD 1537836) in space group Ia-3."]}, "run_times": {"this_property": ["Drawing of randomly displaced supercells: 1 s on 4 vCPUs (AMD EPYC).", "Our DFT code, r²SCAN single point, 118 runs: from 9 s (20 atoms, 2×2×2 k-mesh) to 37 s (30 atoms, 18 k-points) on 4 vCPUs (Intel Xeon), summing to 33 min.", "Our DFT code, r²SCAN DFPT permittivity and Born charges with their ground state (5 atoms, 144 k-points, 144-point k-mesh for the field's response in a reduced basis, 1,152-point k-mesh for the sum of the electric susceptibility): 1.7 min on 4 vCPUs (Intel Xeon).", "phono3py and FourPhonon, phonon Boltzmann transport with three-phonon scattering and randomly sampled four-phonon processes, after a fit of force constants to given forces (5 atoms, 2,475 three-phonon q-points): 2.4 min on 16 vCPUs (AMD EPYC).", "Together these used 2.9 vCPU-hours."]}}